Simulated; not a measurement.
{"formula": "Y3Al5O12", "space_group": "Ia-3d", "property": "point defect", "of": {"defect": "Ta on Y's site"}, "method": {"name": "DD-RSH-CAM supercell at one k-point, with the atoms relaxed from where r²SCAN left them after a search in PBEsol, and corrected for its size, with r²SCAN's changes of energy in a larger supercell of 160 atoms", "program": "VASP 6.6.1, with our DFT code for the band gap and the permittivities, and pydefect 0.10.1 for the correction", "known_error": "Only four levels of V to Ni in semiconductors were checked, which were 0.5 eV from measured ones on average and up to 1.2; those tests had no larger supercell, no relaxation in the hybrid and no 4d or 5d guest. This method failed a later check on impurities of many sorts, though it would have passed without the cases in Ge. It missed 6 of 24 measured levels, and we allowed at most a fifth. With each missed one put at a band edge, it was off by 19% of the gap on average, and a guess of mid-gap by 28%. That leaves out 82 more, which it hadn't settled or hadn't been run for. Of the 17 in hosts other than Ge it missed 3, and was off by 14%, against that guess's 25%."}, "notes": ["Where Ta has a partly filled d or f shell, its levels are less sure, since its starting structures and spins come from semilocal functionals, and a hybrid too can misplace such a shell.", "Each charge's spin was chosen at a k-point that splits degenerate levels, and in PBEsol unless another came close there, so a higher one may be the true one. Only the nearest neighbours are listed, so longer bonds may be left out.", "Spin–orbit coupling is left out, though it is strong in the 5d shell of Ta, so any level or spin that involves that shell is less sure.", "The remaining notes are on the crystal's structure and ground state.", "The gap in r²SCAN is typically 20 to 30% too narrow, by our tests."], "caution": "Some of these results are doubtful; see the notes after them.", "values": {"host_band_gap_eV": 8.15, "stable_charges": [2, 1, 0, -1], "transition_levels": [{"charges": "+2/+1", "above_valence_band_eV": 4.41, "below_conduction_band_eV": 3.74}, {"charges": "+1/0", "above_valence_band_eV": 5.96, "below_conduction_band_eV": 2.19}, {"charges": "0/-1", "above_valence_band_eV": 7.49, "below_conduction_band_eV": 0.65}], "capture_of_a_carrier": {"charge_before": 1, "captures": "hole", "zero_phonon_line_eV": 4.41, "relaxation_energy_eV": 1.07, "mean_phonon_energy_meV": 80, "huang_rhys_factor": 13.3, "classical_barrier_to_nonradiative_capture_eV": 2.63, "emission_peak_if_radiative_eV": 3.34, "emission_width_at_300_K_eV": 0.72}}, "structure": {"cell": {"a": 12.01}, "sites": [["Y", "24c", 0.125, 0, 0.25], ["Al", "16a", 0, 0, 0], ["Al", "24d", 0.375, 0, 0.25], ["O", "96h", 0.0307, 0.0504, 0.6489]], "relaxed_in": "r²SCAN", "starting_structure": "a measured one from the Crystallography Open Database"}, "ground_state": {"method": "r²SCAN", "program": "our DFT code", "energy_above_hull_meV_per_atom": 0, "magnetic_order": "none"}, "notes_on_the_results": {"notes": ["Charges from +2 to −2 were calculated, in a supercell of 80 atoms whose images lie 10.4 Å apart. There, at one mean-value k-point, away from Γ, VASP relaxed 21 defect structures with PBEsol, and then, with r²SCAN, the best at each charge that the defect held. A relaxation stops, often at its first step in the second functional, once it is predicted to gain under 4 meV more in the first or 8 meV in the second, and that gain is counted. One that runs out of steps may have up to 50 meV left. The size correction (after Kumagai and Oba) uses a static permittivity of 11.1.", "VASP then relaxed the perfect cell and five of the defect's structures in DD-RSH-CAM, on the same lattice. The perfect cell's atoms moved by up to 0.02 Å, which gained 0.06 eV, and the defect's structures were given the same moves beforehand. The valence-band top is the perfect cell's highest level, moved by r²SCAN's step from its k-point to the true top. The gap of 8.15 eV is DD-RSH-CAM's by our DFT code on r²SCAN's structure, plus the 0.04 eV by which relaxing widened it at the cell's k-point. DD-RSH-CAM's share of exact exchange falls from 100% at short range to 29% at long range, which is the inverse of the crystal's electronic permittivity, and is half way between at 0.3 Å.", "With r²SCAN, VASP also relaxed the states that are stable or nearly so in a larger supercell, of 160 atoms whose images lie 12.0 Å apart, and corrected them likewise. That changed their energies by −0.05 eV at +2, −0.04 eV at +1, −0.02 eV at 0 and −0.05 eV at −1. DD-RSH-CAM wasn't run in that cell, and its energies at those charges are given the same changes.", "As the Fermi level rises through the gap, the defect's charge goes from +2 to +1, then 0, then −1. (+2/+1) lies 4.41 eV above the valence-band top and 3.74 eV below the conduction-band bottom. (+1/0) lies 5.96 eV above the valence-band top and 2.19 eV below the conduction-band bottom. (0/−1) lies 7.49 eV above the valence-band top and 0.65 eV below the conduction-band bottom.", "Counting from the valence-band top, the study from r²SCAN's energies, in HSE06's gap of 6.3 eV, has (+2/+1) at 3.56 eV; (+1/0) at 4.99 eV; (0/−1) at 6.08 eV. That puts (+2/+1) 2.69 eV, (+1/0) 1.27 eV and (0/−1) 0.17 eV below HSE06's conduction-band bottom.", "At a charge of +2, it has 8 O at 2.08 to 2.26 Å, where Y had 8 O at 2.30 to 2.45 Å. At a charge of +1, with one unpaired electron and 96% of the atoms' spin on one Ta, it has 8 O at 2.15 to 2.33 Å, where Y had 8 O at 2.30 to 2.45 Å. At a charge of 0, with two unpaired electrons and 95% of the atoms' spin on one Ta, it has 8 O at 2.25 to 2.40 Å, where Y had 8 O at 2.30 to 2.45 Å. At a charge of −1, with one unpaired electron and 83% of the atoms' spin on one Ta, it has 8 O at 2.22 to 2.64 Å, where Y had 8 O at 2.30 to 2.45 Å.", "The defect's own relaxation in DD-RSH-CAM gained 0.02 eV at +2, 0.01 eV at +1, 0.01 eV at 0, 0.02 eV at −1 and 0.05 eV at −2.", "At a charge of +1 the defect can capture a hole from the valence-band top, which frees 4.41 eV. The atoms then move, by 1.3 amu^½ Å in mass-weighted distance, and give 1.07 eV to phonons, so the emission peaks at 3.34 eV. Of that relaxation, 0.44 eV is the correction for the cell's size, mostly for the ions' polarisation beyond it. The motion and its forces are only those within the cell. By the forces that set off that motion, the phonons' mean energy is 80 meV, and so the Huang–Rhys factor is 13. That makes the band 0.69 eV wide at half its height in the cold, and 0.72 eV at 300 K. The two states' parabolas cross 2.6 eV up, which is the classical barrier to capture without light. Any error in DD-RSH-CAM's gap passes into these energies. Stiff modes rule the phonons' mean energy, so the Huang–Rhys factor is a lower bound. This isn't the light of a transition within Ta's own d or f shells, which wasn't calculated. This hybrid's light wasn't checked against measurement.", "In the study in r²SCAN, the last electron at a charge of −1 is bound hardly more deeply, if at all, than one that traps itself in the perfect crystal, which gains perhaps 0.25 eV with its self-interaction avoided. So it may belong or pass to the host, and that charge may not be stable. In our tests on nine oxides of Zn, Cd or main-group metals, DD-RSH-CAM's gap was always wider than the measured one, by 0.7 eV on average. So this gap may be too wide, and levels may lie nearer one edge or both than is given.", "The functionals r²SCAN, HSE06 and DD-RSH-CAM agree that this defect can turn positive (a donor level) or negative (an acceptor level), and that it is stable at a charge of +2, +1, 0 and −1. A level counts here however deep it is, and needn't dope the crystal. Of the levels that can be compared, (+1/0) differs most: r²SCAN, HSE06 and DD-RSH-CAM put it 80%, 79% and 73% of the way up their gaps, and differ by 7% of the gap. These results aren't independent: each hybrid starts from r²SCAN's structures and spins and tries no other charge, and r²SCAN takes HSE06's band edges.", "Across a series of dopants on Y's site in this crystal, r²SCAN, HSE06 and DD-RSH-CAM agree on the trend of the levels that all three give as values. Among 6 dopants, 28 pairs of those levels have the same charges and lie at least 5% of the gap apart in some functional, and all three put 28 of these pairs in the same order. That leaves out any level that one of them doesn't settle, on which they may agree less. On whether a dopant can turn positive, negative, both or neither anywhere in the gap, they agree for 5 of the 6 whose stable charges all three give."]}, "run_times": {"this_property": ["Our DFT code, r²SCAN DFPT permittivity and Born charges with their ground state (80 atoms, 3×3×3 k-mesh, further k-points of its own for the field's response): 52 s on 16 vCPUs (Intel Xeon).", "Our DFT code, RPA@r²SCAN dielectric matrix at one q-point with its ground state (80 atoms, 1 k-point, 3,614 empty bands, 100 eV screening cutoff): 3.1 min on 16 vCPUs (AMD EPYC).", "Our DFT code, DD-RSH-CAM single point (80 atoms, 2×2×2 k-mesh): 2.1 min on 16 vCPUs (AMD EPYC).", "Our DFT code, DD-RSH-CAM's screened stand-in single point with band energies (80 atoms, 2×2×2 k-mesh, bands at 1 k-point): 2.2 min on 32 vCPUs (AMD EPYC).", "Our DFT code, r²SCAN single point (80 atoms, 3×3×3 k-mesh): 9 s on 16 vCPUs (AMD EPYC).", "Our DFT code, HSE06 single point with band energies (80 atoms, 2×2×2 k-mesh, bands at 1 k-point): 2.5 min on 32 vCPUs (AMD EPYC).", "Our DFT code, r²SCAN single point with band energies (80 atoms, 3×3×3 k-mesh, bands at 4 k-points): 14 s on 16 vCPUs (AMD EPYC).", "Our DFT code, r²SCAN DFPT Γ-point phonons, permittivity and Born charges with their ground state (80 atoms, 3×3×3 k-mesh, further k-points of its own for the field's response): 4.8 min on 16 vCPUs (AMD EPYC).", "pydefect, finite-size charge corrections, 27 runs: 1 to 3 s each on 4 vCPUs (AMD EPYC), summing to 66 s.", "Its runs, timed or not, include those on the perfect crystal, and the semilocal search for the defect's structures."]}}